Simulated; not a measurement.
{"property": "capture of carriers at a defect's level", "host": "diamond", "formula": "C", "space_group": "Fd-3m", "defect": "Sn on a site of C next to a vacancy of C", "symbol": "Sn_C–v_C", "level": "(-1/-2)", "series": ["Capture at the levels of Sn_C–v_C in diamond", "Capture at the (-1/-2) level of Sn_C in diamond, alone and with a neighbouring defect", "Capture at the (-1/-2) level of v_C in diamond, alone and with a neighbouring defect"], "method": "Every value is calculated by DFT, and not measured, in our plane-wave PAW DFT code. Each is under its method's name: the screened hybrid HSE06; DD-r²SCAN, which is r²SCAN with a share of 1/ε∞ = 0.173 of unscreened exact exchange; the middle-range hybrid HISS; or plain r²SCAN, whose gap is too narrow. The cell has 216 sites, on r²SCAN's lattice, with a shifted 2×2×2 k-mesh and smooth cutoffs centred on 390 eV (HSE06, DD-r²SCAN, HISS and r²SCAN). Each charge's start came from a search of many sites, shapes and spins in r²SCAN and HSE06, on an earlier build. HSE06 relaxed those starts. To find two states that a downhill path joins, one charge's structure is then given the other charge and relaxed. Each method relaxed both states at those spins, and followed each along the line through the minima, with closed shells kept unpolarised. Lower electronic states were searched for at both minima's structures, and not at the other points. The points take a looser SCF tolerance than the default, which moved a test's energy by under 0.2 meV. Where the carrier leaves its orbital on the defect, the difference of the two curves is extended as a straight line. Levels have Kumagai and Oba's correction (Phys. Rev. B 89, 195205), and count from that method's own band edges. Cross-sections follow Alkauskas, Yan and Van de Walle (Phys. Rev. B 90, 075202), on each method's anharmonic curves. All take HSE06's electron–phonon coupling with the bands within 26 meV of the edge, uncorrected for the cell's charge, and a point charge's Sommerfeld factor at HSE06's harmonic mean mass. That analysis is by our own code. There is no spin–orbit coupling, dispersion term, vibrational entropy or narrowing of the gap by vibrations.", "lab_check": {"result": "This kind missed most of the marks that were set before it was compared with measurements. Only its levels passed. The figures are HSE06's, mostly for Si, Ge and GaN, and no gate oxide or silicon nitride was checked.", "levels": "Passed in HSE06 and DD-r²SCAN, and missed in the other two. 55 of 57 were found, and missed by 0.13 eV on average (10% of the gap), and by up to 0.67. DD-r²SCAN's missed by 0.13, HISS's by 0.18 and r²SCAN's by 0.28. Differences within a host missed by 0.14 eV, which is 90% of their mean size, though those over 0.2 eV had the right sign in 93% of pairs. The only three in oxides (Ga₂O₃ and ZnO) were all about 0.4 eV too shallow (34 to 71% of their depth). HSE06's gaps of GaN and AlN are 8% too narrow, and the other hybrids' 5 to 16% too wide. Oxides' gaps may be further off.", "relaxation_energies": "Missed. 20 were too large by 0.17 eV on average (53% of the measured mean), as an offset and not a factor, and the other hybrids' were larger still. In GaN about 0.07 eV of that comes from how the measured ones are defined. Changes within a host were good to 28%, and those over 0.1 eV had the right sign in 96% of pairs. Ten phonon energies were 37% too low, largely as they leave out the ions beyond the cell.", "light": "Missed. All 16 energies were too low, by 0.45 eV on average (17%; DD-r²SCAN's missed by 12% and HISS's by 11%) and by up to 1.3 in ZnO, though changes over 0.2 eV within a host all had the right sign. Ten widths in GaN were within 11% on average, but their order was unreliable.", "cross_sections": "Missed badly. 30 of 44 got a value. The 16 that release under three times their relaxation energy were off by a median factor of 10, and by up to 10⁵. The other 14 were off by a median factor of about 6,000, and by up to 10¹⁰ or more, nearly all too low, as were all 7 at attractive centres.", "barriers": "Missed. The cross-sections' own had a value for only 11, which missed by 0.02 eV on average, or as much as their size. Of the 16 classical barriers on the curves, 8 were under 0.1 eV, and the rest were 0.12 to 2.3 eV. So a high barrier or a small cross-section here doesn't show that the real capture is slow."}, "known_error": "A random sample, of 69 levels of 25 defects, was repeated in HSE06 in a cell about twice as large, at one k-point. In gaps over 2 eV the levels moved by 0.3% of the gap on average, the relaxation energies by 1.5% of their mean and the barriers by 5% of theirs. In narrower gaps those were 1.3%, 7% and 27%, the last mostly in a few cases. Cross-sections typically moved under twofold, but at worst by over 10⁵ (in Ge). By the later, fuller set of those repeats, about one in nine distances between the minima, and one in seven Huang–Rhys factors, moved by 10% or more. Searching 26 crossings in all coordinates changed their barriers by about 20% of their mean, and lowered 5 by over 0.1 eV. In a small cell, VASP's HSE06 repeated 172 sums of the two relaxation energies to 0.3% of their mean in the wider gaps, and to 0.5% in the narrower. In one more it ended in another electronic state, and was 55% higher. A barrier that rests on an extended curve is rough. Searching 61 defects again, with three times the random moves, found a lower state at 7 of their 183 stable charges (4%).", "definitions": "Q is the mass-weighted distance along the straight line from the higher charge's minimum (x = 0) to the lower's (x = 1). A charge's relaxation energy is its energy at the other's structure above its own minimum. Its phonon energy is from the cell's curvature along Q about that minimum, and its Huang–Rhys factor counts the phonons in its relaxation. A barrier on the curves is the least classical energy at which the two states meet, with the carrier at its band's edge. Tunnelling or a crossing off the line can make a real activation energy far lower, and a repulsive centre's field adds to it. Marcus's is (released − λ)²/4λ, for the mean relaxation energy λ, where the two are within twofold. A capture is inverted if it releases more than the final charge's relaxation energy. Light's energies are vertical ones, between the level and that band's edge. They're given where they lie in the gap and both charges keep the carrier on the defect, and don't show that it glows. A width is at half height, for a Gaussian. It takes one vibration along the line for all those in the cell, and so is narrower than they would give wherever soft and stiff ones both take part. A cross-section is for direct capture by many phonons alone, into one final structure, and is the coefficient over √(3kT/m), with the density-of-states mass. It leaves out capture through excited or hydrogen-like states, other vibrations, Auger capture and light, so a real one can be far larger. The carrier is taken to be in its band, though many oxides trap holes by themselves. A host's atom between the sites, with an empty site beside it, has sometimes just swung aside by about 1 Å, with its bonds whole. A small v is a vacancy.", "band_gap_eV": {"HSE06": 5.29, "DD-r²SCAN": 5.59, "HISS": 6.02, "r²SCAN": 4.36}, "level_above_valence_band_eV": {"HSE06": 3.09, "DD-r²SCAN": 3.2, "HISS": 3.31, "r²SCAN": 2.71}, "distance_between_the_minima_u½Å": {"HSE06": 0.18, "DD-r²SCAN": 0.19, "HISS": 0.18, "r²SCAN": 0.12}, "longest_move_of_an_atom_Å": {"HSE06": 0.01, "DD-r²SCAN": 0.01, "HISS": 0.01, "r²SCAN": 0.01}, "states": [{"charge": -1, "net_spin_μB": 1, "structure_in_HSE06": "One Sn lies about midway between a 4-fold site of C and a 4-fold site of C, both empty, with 12 C at 2.09 to 2.70 Å. Only an atom's twelve nearest neighbours are counted, and others may be as near as the last.", "relaxation_energy_eV": {"HSE06": 0.04, "DD-r²SCAN": 0.04, "HISS": 0.04, "r²SCAN": 0.02}, "phonon_energy_meV": {"HSE06": 98, "DD-r²SCAN": 100, "HISS": 101, "r²SCAN": 110}, "Huang_Rhys_factor": {"HSE06": 0.4, "DD-r²SCAN": 0.41, "HISS": 0.41, "r²SCAN": 0.17}}, {"charge": -2, "net_spin_μB": 0, "structure_in_HSE06": "One Sn lies about midway between a 4-fold site of C and a 4-fold site of C, both empty, with 12 C at 2.09 to 2.70 Å. Only an atom's twelve nearest neighbours are counted, and others may be as near as the last.", "relaxation_energy_eV": {"HSE06": 0.04, "DD-r²SCAN": 0.04, "HISS": 0.04, "r²SCAN": 0.02}, "phonon_energy_meV": {"HSE06": 99, "DD-r²SCAN": 101, "HISS": 103, "r²SCAN": 114}, "Huang_Rhys_factor": {"HSE06": 0.4, "DD-r²SCAN": 0.42, "HISS": 0.42, "r²SCAN": 0.18}}], "electron_capture": {"reaction": "Sn_C–v_C(-1) + e⁻ → Sn_C–v_C(-2)", "centre": "repulsive", "energy_released_eV": {"HSE06": 2.2, "DD-r²SCAN": 2.39, "HISS": 2.71, "r²SCAN": 1.64}, "barrier_rests_on_an_extended_curve_in": "r²SCAN", "barrier_on_the_curves_eV": {"HSE06": "over 2.5", "DD-r²SCAN": "over 2.5", "HISS": "over 2.5", "r²SCAN": "over 2.5"}, "Marcus's_barrier_eV": {"HSE06": "over 2.5", "DD-r²SCAN": "over 2.5", "HISS": "over 2.5", "r²SCAN": "over 2.5"}, "emitted_light_eV": {"HSE06": 2.16, "DD-r²SCAN": 2.35, "HISS": 2.67, "r²SCAN": 1.62}, "its_width_at_0_K_eV": {"HSE06": 0.15, "DD-r²SCAN": 0.15, "HISS": 0.16, "r²SCAN": 0.12}, "absorbed_light_that_frees_the_carrier_eV": {"HSE06": 2.24, "DD-r²SCAN": 2.43, "HISS": 2.75, "r²SCAN": 1.66}, "doubts_on_the_cross_section": "In HSE06 the capture releases over three times its relaxation energy, where one vibration gives far too little, and other routes usually take over. The coupling is that of one of several orbitals of nearly the same energy, so the carrier's own may differ.", "direct_multiphonon_cross_section_at_300_K_cm²": {"HSE06": "under 1e-24", "DD-r²SCAN": "under 1e-24", "HISS": "under 1e-24", "r²SCAN": "under 1e-24"}, "in_HSE06": {"coupling_eV_per_u½Å": 0.022, "coupling_taken_at": "Sn_C–v_C(-2)", "Sommerfeld_factor_at_300_K": 0.00065}}, "hole_capture": {"reaction": "Sn_C–v_C(-2) + h⁺ → Sn_C–v_C(-1)", "centre": "attractive", "energy_released_eV": {"HSE06": 3.09, "DD-r²SCAN": 3.2, "HISS": 3.31, "r²SCAN": 2.71}, "barrier_rests_on_an_extended_curve_in": "HSE06, DD-r²SCAN and HISS", "barrier_on_the_curves_eV": {"HSE06": "over 2.5", "DD-r²SCAN": "over 2.5", "HISS": "over 2.5", "r²SCAN": "over 2.5"}, "Marcus's_barrier_eV": {"HSE06": "over 2.5", "DD-r²SCAN": "over 2.5", "HISS": "over 2.5", "r²SCAN": "over 2.5"}, "emitted_light_eV": {"HSE06": 3.05, "DD-r²SCAN": 3.15, "HISS": 3.27, "r²SCAN": 2.7}, "its_width_at_0_K_eV": {"HSE06": 0.15, "DD-r²SCAN": 0.15, "HISS": 0.15, "r²SCAN": 0.1}, "absorbed_light_that_frees_the_carrier_eV": {"HSE06": 3.13, "DD-r²SCAN": 3.24, "HISS": 3.35, "r²SCAN": 2.74}, "doubts_on_the_cross_section": "In HSE06 the capture releases over three times its relaxation energy, where one vibration gives far too little, and other routes usually take over. An attractive centre often captures much faster through its hydrogen-like states.", "direct_multiphonon_cross_section_at_300_K_cm²": {"HSE06": "under 1e-24", "DD-r²SCAN": "under 1e-24", "HISS": "under 1e-24", "r²SCAN": "under 1e-24"}, "in_HSE06": {"coupling_eV_per_u½Å": 0.015, "coupling_taken_at": "Sn_C–v_C(-1)", "Sommerfeld_factor_at_300_K": 32.0}}, "agreement_between_methods": {"the_level_lies": {"in the gap's upper half": "HSE06, DD-r²SCAN, HISS and r²SCAN"}, "the_lower_barrier_on_the_curves_is": {"neither, within 0.05 eV or both too high": "HSE06, DD-r²SCAN, HISS and r²SCAN"}, "the_electron's_capture_is": {"inverted": "HSE06, DD-r²SCAN, HISS and r²SCAN"}, "the_hole's_capture_is": {"inverted": "HSE06, DD-r²SCAN, HISS and r²SCAN"}, "range_of_λ_among_the_hybrids_as_percent_of_its_mean": 7}, "atoms_in_HSE06": {"orbital_that_takes_the_carrier": "By Löwdin's projections at x = 0.5 and one k-point, which can make like atoms differ, it has 24% on C5 (mostly p), 24% on C6 (mostly p), 6% on C3 (mostly p), 6% on C2 (mostly p), 6% on C1 (mostly p) and 6% on C4 (mostly p), and 4% on the half of the atoms that is furthest from the defect.", "bonds_and_near_distances_that_change_most_Å_from_-1_to_-2": ["C3–C11 1.515 → 1.507", "C10–C2 1.515 → 1.507", "C13–C4 1.515 → 1.507", "C12–C1 1.515 → 1.507", "C15–C9 1.521 → 1.512", "C7–C14 1.521 → 1.512"], "columns": "atom | place at x = 0, in Å from the defect's middle | move to x = 1, in Å | moments at x = 0 and 1, in μB", "nearest_atoms": ["Sn1 | 0.00 0.00 0.00 | 0.00 0.00 0.00 | 0.07 0.00", "C1 | 1.41 -0.59 -1.42 | 0.01 0.00 0.01 | 0.04 0.00", "C2 | 1.41 1.42 0.59 | 0.01 -0.01 0.00 | 0.04 0.00", "C3 | -1.41 -1.42 -0.59 | -0.01 0.01 0.00 | 0.04 0.00", "C4 | -1.41 0.59 1.42 | -0.01 0.00 -0.01 | 0.04 0.00", "C5 | 0.59 -1.42 1.42 | 0.00 0.01 -0.01 | 0.20 0.00", "C6 | -0.59 1.42 -1.42 | 0.00 -0.01 0.01 | 0.20 0.00", "C7 | -1.39 0.45 -2.27 | -0.01 0.01 0.00 | 0.01 0.00", "C8 | -1.39 2.27 -0.45 | -0.01 0.00 -0.01 | 0.01 0.00", "C9 | 1.39 -0.45 2.27 | 0.01 -0.01 0.00 | 0.01 0.00", "C10 | 2.27 0.46 1.39 | 0.00 0.00 0.00 | 0.01 0.00", "C11 | -2.27 -0.46 -1.39 | 0.00 0.00 0.00 | 0.01 0.00", "C12 | 2.27 -1.39 -0.46 | 0.00 0.00 0.00 | 0.01 0.00", "C13 | -2.27 1.39 0.46 | 0.00 0.00 0.00 | 0.01 0.00", "C14 | -2.26 1.34 -3.15 | 0.00 0.00 0.00 | 0.01 0.00", "C15 | 2.26 -1.34 3.15 | 0.00 0.00 0.00 | 0.01 0.00"]}, "curves_in_HSE06": {"columns": "x | Q in u½Å | the cell's energy in eV above its own minimum, of Sn_C–v_C(-1) | of Sn_C–v_C(-2). Brackets mark a point that the curve leaves out, as one charge's electrons are changing their state there or before it, and a dash one that wasn't obtained.", "points": ["-8.27 | -1.52 | 2.594 | 3.281", "-6.04 | -1.11 | 1.396 | 1.911", "-3.93 | -0.72 | 0.597 | 0.947", "-1.88 | -0.35 | 0.139 | 0.327", "0.00 | 0.00 | 0.000 | 0.040", "0.50 | 0.09 | 0.010 | 0.010", "1.00 | 0.18 | 0.039 | 0.000", "2.88 | 0.53 | 0.327 | 0.142", "4.86 | 0.89 | (0.628) | 0.603", "6.86 | 1.26 | – | 1.402", "8.96 | 1.65 | – | 2.602"]}, "host_crystal": {"primitive_cell_Å": ["0.0000 1.7799 -1.7799", "-1.7799 -1.7799 0.0000", "0.0000 1.7799 1.7799"], "supercell_matrix": [[-3, 0, 3], [-3, 0, -3], [-3, -6, -3]], "nearest_image_Å": 10.7, "means_over_directions_in_r²SCAN": {"optical_permittivity": 5.78, "static_permittivity": 5.78}, "masses_of_one_band_and_valley_in_HSE06": {"electron": {"density_of_states": 0.48, "harmonic_mean": 0.37}, "hole": {"density_of_states": 0.61, "harmonic_mean": 0.33}}}, "run_times": ["HSE06 relaxation and search for lower electronic states in our DFT code, 3 runs (215 atoms): 20 to 52 s each on one H100.", "HSE06 in our DFT code: both charges' relaxations, the points of both curves, and the searches for lower electronic states (215 atoms): 212 s on one H100.", "HSE06 relaxation of the perfect supercell, and band edges in the primitive cell, in our DFT code (216 atoms): 9 s on one H200.", "HSE06 electron–phonon couplings with the band edges in our DFT code (215 atoms): 126 s on one H100.", "DD-r²SCAN in our DFT code: both charges' relaxations, the points of both curves, and the searches for lower electronic states (215 atoms): 259 s on one H100.", "DD-r²SCAN relaxation of the perfect supercell, and band edges in the primitive cell, in our DFT code (216 atoms): 15 s on one H200.", "HISS in our DFT code: both charges' relaxations, the points of both curves, and the searches for lower electronic states (215 atoms): 231 s on one H100.", "HISS relaxation of the perfect supercell, and band edges in the primitive cell, in our DFT code (216 atoms): 27 s on one H200.", "r²SCAN in our DFT code: both charges' relaxations, the points of both curves, and the searches for lower electronic states (215 atoms): 858 s on 32 vCPUs (AMD EPYC 9755).", "r²SCAN relaxation of the perfect supercell, and band edges in the primitive cell, in our DFT code (216 atoms): 27 s on 32 vCPUs (Intel Xeon)."]}